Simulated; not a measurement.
{"defect": "interstitial Na", "place": "2.9 Å into the amorphous SiO₂ from interface 2, Si₃N₄ under SiO₂", "stack": "SiO₂ on Si₃N₄", "series": ["an interstitial at one place by the interface (at atom O250) in a stack of SiO₂ on Si₃N₄, by its element", "interstitial Na in a stack of SiO₂ on Si₃N₄, by its depth at interface 2, Si₃N₄ under SiO₂"], "model": "The clean cell has 264 atoms and is 11.3 × 11.3 Å in the plane. It repeats 14 Å of amorphous Si₃N₄ and 12 Å of amorphous SiO₂, with no vacuum. The two glasses are one small, fully bonded network, of about 2.8 g/cm³ in the nitride and 2.3 in the oxide. 7% of the nitride's atoms are H, which its band edges and permittivity leave out. The cell is one of 48 networks that were annealed by switching bonds under a model of springs, with 11 H atoms on chosen sorts of site. The learned potential PET-MAD relaxed the lowest, and r²SCAN chose among eight for a low energy, a clean gap and a usual density. The cell was aged until 47 anneals and pushes with PET-MAD proposed nothing that r²SCAN put 0.01 eV lower. r²SCAN then relaxed its atoms and its period. A real interface has many local structures, and this is only one.", "method": "Plane-wave PAW DFT in our DFT code, with waves that fade out about a cutoff of 510 eV and end at 561, the one k-point (¼, ¼, ¼) and 0.01 eV of Gaussian smearing. The meta-GGA r²SCAN and the screened hybrid HSE06 each relaxed all the atoms, at a fixed lattice. The learned potential PET-MAD, which knows no charge, relaxed 114 starts near this site and proposed 16 forms. Rough neutral single points, and then the relaxed states' orbitals, suggested which charges could be stable with the Fermi level between about -1.6 and 5.1 eV on HSE06's scale below. No charge past ±4 was tried, nor past ±2 in a cell that differs from the clean one only by an O atom or an added H. r²SCAN relaxed the likeliest forms, and some that were built by rule, with the charge +1 or 0. In each charge that it held, it also relaxed any new form among the lowest two that another learned potential found from those forms and 32 or more distortions. That search had two rounds, whose starts and forms are counted together, repeats included. The second had more and other distortions, and handed up to twice as many forms to r²SCAN. HSE06 relaxed the lowest of them and further starts, with the charge +1 or 0. Each charge's lowest state was then solved again, in every functional, with a free spin and a search for lower electronic states. A charge counts only if it stays at the defect. Its periodic images are removed by this study's own solution of Komsa and Pasquarello's model, with a Gaussian charge and a fitted dipole between layers of calculated permittivity, lined up at the far atoms. As a check, HSE06 relaxed each state again in a cell of twice the area, without that search. A layer's band edges are calculated apart, in the same functional on a k-mesh, and lined up by the potential at its inner atoms. They are the bulk material's, and lack a thin layer's confinement, though a monolayer's are those of the lone sheet. A crystal's have r²SCAN's shift from spin–orbit coupling, which nothing else has, and a glass's lie in the tails of its bands. No energy has vibrations or temperature.", "known_errors": "Against 10 measured levels of dangling bonds at Si and SiC under SiO₂, HSE06 was 0.58 eV off on average (28% of the gap). That failed our check, as it did no better between like cases than predicting no change. On Si its +1/0 levels were on average 0.31 eV too low (28%), and its 0/−1 levels 0.13 eV too high (12%). On SiC those of a C adatom over a second-layer C, which may not be the measured centre, were 2.01 eV too high (62%). Against 46 measured levels of main-group defects in bulk crystals, placed in the middle of such stacks' channels, HSE06 gave a value for 43, and was 0.13 eV off on average (7% of the gap). That missed our marks, but beat predicting no change between like cases. Against 24 measured levels of transition metals placed likewise, HSE06 was 0.18 eV off on average (13% of the gap). That passed our check. Against 9 measured levels in insulators, which are less surely assigned, HSE06 gave a value for 7, and was 0.54 eV off on average (8% of the insulator's calculated gap), mostly too low. That missed our marks, but beat predicting no change between like cases. Against 36 measured valence offsets at insulators, HSE06 was 0.73 eV off on average (36% of their size), mostly too low. That missed our marks, but beat predicting no change between like cases. HSE06's isotropic hyperfine couplings were a median of 22% from 9 measured ones. That missed our marks, but beat predicting no change between like cases. This stack's HSE06 barrier for holes from amorphous Si₃N₄ into amorphous SiO₂, as a mean over its interfaces, is 0.28 eV (11%) under one laboratory's measurement. At the nitride's K centre (a dangling bond on Si with three N behind it), HSE06 had the neutral's spin on that Si, as measured, at 6 of 6 sites, and the measured negative U at 2 of 6 sites (with no value at 1). The mean of its two levels was 1.22 eV too low (27% of the gap). This is no independent check. A 4×4 k-mesh moved r²SCAN's formation energies of seven defects by up to 0.03 eV (about 1%) in a stack on Si that is 12 Å wide, and a Si vacancy's by 0.18 eV (about 5%) in one of 11 Å. The search for forms had one round unless the method says two, and it can miss a lower one, above all in a glass. After one round, a harder search put some charge over 0.1 eV lower in r²SCAN in 18 of 70 random defects, by 0.55 eV on average (19% of those formation energies) and up to 1.3. After two, a third round did so in 8 of 50 others, by 0.47 eV on average (23% of those formation energies) and up to 1.0. A state with fewer than two unpaired electrons had our DFT code's light search for lower electronic states, and its standard one lowered none of 180 such states. In 139 defects, VASP's r²SCAN levels on the same structures differed by 0.02 eV on average (0.8% of the first layer's HSE06 gap).", "notes": ["None of the other charges that were tried gave HSE06 a deep level in that range. This cell can't show a shallow level.", "The defect may have further levels in its own layer's wider gap, since a charge whose orbital lies in the bands of amorphous Si₃N₄ can't be kept on it here."], "conventions": "Edges, levels and orbitals count from each functional's own valence edge of amorphous Si₃N₄, where that layer comes nearest to the defect. A formation energy has the Fermi level there, and exchanges atoms with bcc Na. A solid element has its r²SCAN structure, a dense k-mesh, and no spin unless it's Cr, Mn, Fe, Co or Ni. A hybrid's energy for a metal is a doubtful zero, as the program often warned there of an unstable state, and its search lowered Co and Ni by 0.1 to 0.3 eV an atom. Atoms keep their numbers in the clean stack. The near atoms' places count from the defect's centre, with z across the layers. Each is at its periodic image nearest that, so a bond may cross the cell's edge. An IAO charge is an atom's charge in our DFT code's intrinsic atomic orbitals.", "band_edges_eV": {"HSE06": {"amorphous Si₃N₄": {"valence": 0.0, "conduction": 4.44}, "amorphous SiO₂": {"valence": -2.35, "conduction": 5.13}}, "HISS": {"amorphous Si₃N₄": {"valence": 0.0, "conduction": 5.27}, "amorphous SiO₂": {"valence": -2.56, "conduction": 5.98}}, "TASK": {"amorphous Si₃N₄": {"valence": 0.0, "conduction": 4.51}, "amorphous SiO₂": {"valence": -2.3, "conduction": 6.2}}, "r²SCAN": {"amorphous Si₃N₄": {"valence": 0.0, "conduction": 3.55}, "amorphous SiO₂": {"valence": -2.12, "conduction": 4.24}}}, "lowest held charges as the Fermi level rises through the gap of amorphous Si₃N₄": {"HSE06": ["+1"], "HISS": ["+1"], "TASK": ["+1"], "r²SCAN": ["+1"]}, "charge_states": [{"charge": "+1", "formation_energy_eV": {"HSE06": -3.51, "HISS": -4.08, "r²SCAN": -3.09}, "in_HSE06": {"net_spin_moment_mu_B": 0, "atoms": [{"atom": "Na265", "bonds_angstrom": {"O206": 2.372, "O216": 2.538, "O218": 2.56, "O240": 2.635, "O228": 2.657, "O237": 2.727}, "iao_charge": 0.84}], "new_bonds_angstrom": {"O206–Na265": 2.37, "O216–Na265": 2.54, "O218–Na265": 2.56, "O228–Na265": 2.66, "O237–Na265": 2.73, "O240–Na265": 2.64}, "largest_move_of_a_host_atom_angstrom": {"within 5 Å": 0.09, "beyond": 0.04}, "included_correction_for_periodic_images_eV": 0.2, "near_atoms_angstrom": {"Na265": [0.0, 0.0, 0.0], "O206": [0.03, 1.87, -1.46], "O216": [-2.4, -0.34, 0.74], "O218": [0.13, -2.25, -1.21], "O240": [2.04, -0.42, -1.61], "O228": [1.99, 1.25, 1.24], "O237": [-0.41, 2.52, 0.95], "O215": [-1.18, -2.47, 1.12], "Si189": [0.28, 3.12, -0.39], "Si116": [1.53, -1.92, -2.07], "Si130": [-2.22, -1.5, 1.91], "O231": [2.2, -2.22, 1.2], "Si187": [-0.49, -3.32, -0.08], "N29": [0.2, 1.04, 3.28], "Si149": [-0.59, 2.41, 2.57], "Si179": [1.83, 1.13, 2.86], "Si145": [-0.57, 2.0, -3.01]}}, "change of HSE06's formation energy in a cell of twice the area, eV": -0.01, "higher_forms_without_the_electronic_search": {"r²SCAN": [{"eV_higher": 0.81, "net_spin_moment_mu_B": 0, "new_bonds_angstrom": {"N20–Na265": 2.61, "N57–Na265": 2.4, "O215–Na265": 2.28, "O231–Na265": 2.22, "O250–Na265": 2.34, "O260–Na265": 2.29}}]}}], "charges_tried_and_not_held": {"HSE06": {"0": "the charge or a change of bonds went elsewhere in the stack"}, "r²SCAN": {"0": "the charge or a change of bonds went elsewhere in the stack"}}, "agreement_of_the_functionals": {"formation_energies_of_one_sign": "1 of 1"}, "run_times": ["r²SCAN relaxation in our DFT code, 8 runs (264 to 265 atoms): 37 to 325 s each on 16 vCPUs (AMD EPYC, Intel Xeon).", "search of the defect's forms with the learned potential PET-MAD, 2 runs (265 atoms): 673 to 700 s each on 16 vCPUs (AMD EPYC, Intel Xeon).", "r²SCAN single point with a search for lower states in our DFT code, 2 runs (264 to 265 atoms): 89 to 141 s each on 16 vCPUs (AMD EPYC).", "r²SCAN rough single points on the proposed forms in our DFT code, 4 runs (265 atoms): 98 to 129 s each on 16 vCPUs (AMD EPYC).", "relaxations with a learned potential, and not DFT, 2 runs (265 atoms): 10 to 12 s each on one shared H100.", "HSE06 relaxation in our DFT code, 2 runs (264 to 529 atoms): 22 to 28 s each on one H200.", "HSE06 single point with a search for lower states in our DFT code, 2 runs (264 to 265 atoms): 27 to 29 s each on one H200.", "HSE06 relaxation in our DFT code, 2 runs (265 atoms): 228 to 1,387 s each on 16 vCPUs (AMD EPYC).", "HISS single point with a search for lower states in our DFT code, 2 runs (264 to 265 atoms): 44 to 62 s each on one H200.", "TASK single point with a search for lower states in our DFT code, 2 runs (264 to 265 atoms): 92 to 140 s each on 16 vCPUs (AMD EPYC).", "HSE06 relaxation in our DFT code (528 atoms): 490 s on 60 vCPUs (Intel Xeon)."]}